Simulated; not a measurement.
{"formula": "YV6Sn6", "space_group": "P6/mmm", "property": "surface energy and work function", "of": {"face": "(0 0 0 1)", "terminations": ["2 Sn, with Sn at 1.57 Å beneath it as cut", "Sn, with 3 V at 0.75 Å beneath it as cut"]}, "method": {"name": "r²SCAN on a slab", "program": "dft", "known_error": "In our r²SCAN tests, work functions were 0.2 eV too low on average and up to 0.7 (37 faces of 16 crystals), and five elements' mean surface energies within 21% of measurement; compounds' are untested."}, "notes": ["The surface stress is rough: in our test on one face of a metal, it went from 0.8 to 1.9 N/m with the mesh and the thickness.", "The cut breaks 26.9 Sn–Sn (3.14 to 3.53 Å) and 23.1 V–Sn (2.81 Å) bonds per nm², for the two new faces together.", "The slab's two sides differ, so its energy and stress are their means, and any pair of numbers is in the order of the terminations.", "The slab is bare and stoichiometric. A learned potential (PET-OMat) chose its cut and starting positions, from which r²SCAN relaxed it, with its middle held. A reconstruction may have been missed, and no other thickness was tried.", "The values leave out spin–orbit coupling.", "The remaining notes are on the crystal's structure and ground state.", "r²SCAN puts grey tin, the reference for Sn, about 0.1 eV per atom too far below white tin, the metal (against the real difference in Mehl et al., arXiv:2010.07168). So a metal's formation energy can be about 0.1 eV too high for each Sn atom, as our fit to measured intermetallics also finds, with a wide scatter. That changes its energy above the hull only where elemental Sn is a competing phase."], "structure": {"cell": {"a": 5.477, "c": 9.219}, "sites": [["Y", "1a", 0, 0, 0], ["V", "6i", 0.5, 0, 0.2486], ["Sn", "2c", "1/3", "2/3", 0], ["Sn", "2d", "1/3", "2/3", 0.5], ["Sn", "2e", 0, 0, 0.3296]], "relaxed_in": "r²SCAN", "starting_structure": "a calculated one from the Materials Project", "slab": {"atoms": 26, "thickness_A": 18.4, "surface_cell": {"a": 5.48, "b": 5.48, "gamma": 120.0}}}, "values": {"mean_surface_energy_J_per_m2": 1.4, "work_function_eV": [4.68, 4.92], "mean_tensile_surface_stress_averaged_over_directions_N_per_m": 3.3, "outer_atoms_move_out_from_slab_middle_A": [{"Sn": 0.13}, {"Sn": 0.07}]}, "ground_state": {"method": "r²SCAN", "program": "dft", "energy_above_hull_meV_per_atom": 8, "magnetic_order": "none"}, "notes_on_the_results": {"notes": ["Another cut of this face gives 1.53 J/m²."]}, "run_times": {"this_property": ["The learned potential PET-OMat, first guess at the structure, which DFT may not use (13 atoms): 11 s on 4 vCPUs (AMD EPYC).", "The learned potential PET-OMat, screening and relaxations of candidate slabs, 3 runs (at most 112 atoms): from 52 s (1 face) to 4.8 min (12 faces) on 16 vCPUs (AMD EPYC), summing to 6.9 min.", "r²SCAN relaxation in a fixed cell, 4 runs (cell with vacuum): from 19 s (26 atoms, 49 k-points, 4 steps) to 87 s (39 atoms, 28 k-points, 8 steps) on 16 vCPUs (AMD EPYC), summing to 4.3 min.", "r²SCAN single point, 8 runs: from 12 s (13 atoms, 800 k-points) to 86 s (39 atoms, 60 k-points, cell with vacuum) on 16 vCPUs (AMD EPYC), summing to 6.8 min.", "Together these used 4.8 vCPU-hours.", "These runs were for 4 cuts of its faces together."]}}